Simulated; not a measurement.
{"formula": "AgZnPO4", "space_group": "P2_1/c", "property": "point defect", "of": {"defect": "O vacancy", "site": ["O", "4e", 0.3509, 0.671, 0.1155]}, "method": {"name": "HSE06 supercell at one k-point, with the atoms held where r²SCAN left them after a search in PBEsol, and corrected for its size", "program": "VASP 6.6.1, with our DFT code for the band gap and the permittivities, and pydefect 0.10.1 for the correction", "known_error": "Seven anion vacancies' levels were 0.5 eV from measured ones on average."}, "notes": ["Only the nearest neighbours are listed, so longer bonds may be left out.", "The remaining notes are on the crystal's structure and ground state.", "r²SCAN puts Cu's and Ag's filled d levels too high, so such a compound's gap is typically 0.8 to 1.5 eV too narrow, and can close."], "caution": "Some of these results are doubtful; see the notes after them.", "values": {"host_band_gap_eV": 3.59, "stable_charges": [2, 0], "further_charges_may_be_stable": true, "transition_levels": [{"charges": "+2/0", "above_valence_band_eV": 1.54, "below_conduction_band_eV": 2.05}]}, "structure": {"cell": {"a": 5.119, "b": 10.447, "c": 8.871, "beta": 124.08}, "sites": [["Ag", "4e", 0.1705, 0.1058, 0.4843], ["Zn", "4e", 0.3429, 0.6579, 0.5262], ["P", "4e", 0.3853, 0.1059, 0.2066], ["O", "4e", 0.0709, 0.1221, 0.1905], ["O", "4e", 0.3509, 0.671, 0.1155], ["O", "4e", 0.351, 0.1645, 0.0377], ["O", "4e", 0.4771, 0.5371, 0.7237]], "relaxed_in": "r²SCAN", "starting_structure": "a measured one from the Crystallography Open Database"}, "ground_state": {"method": "r²SCAN", "program": "our DFT code", "energy_above_hull_meV_per_atom": 0, "magnetic_order": "none"}, "notes_on_the_results": {"notes": ["Charges from +2 to 0 were calculated, in a supercell of 112 atoms whose images lie 12.5 Å apart. There, at one mean-value k-point, away from Γ, VASP relaxed about twelve defect structures with PBEsol, and then, with r²SCAN, the best at each charge that the defect held. A relaxation stops, often at its first step in the second functional, once it is predicted to gain under 4 meV more in the first or 8 meV in the second, and that gain is counted. One that runs out of steps may have up to 50 meV left. The size correction (after Kumagai and Oba) uses a static permittivity of 5.9 to 7.4 by axis. Of three sites it is on the one that is lowest at a charge of +2, by 0.15 and 0.25 eV in PBEsol. Its other charges were started only there, and on another site its levels may differ. Of the four sites that O has, only three were calculated.", "VASP then ran HSE06 on three of the defect's structures and on the perfect cell, with the atoms held. Those are the states that were stable in r²SCAN or might become so, and the hybrid hasn't tested any other charge. The valence-band top is the perfect cell's highest level, moved by r²SCAN's step from its k-point to the true top, and the gap of 3.6 eV is HSE06's by our DFT code.", "As the Fermi level rises through the gap, the defect's charge goes from +2 to 0. (+2/0) lies 1.54 eV above the valence-band top and 2.05 eV below the conduction-band bottom. It takes more than one electron at once (negative U), and there the charge +1 lies 0.89 eV higher. No negative state was found to be stable in the gap.", "Counting from the valence-band top, the study from r²SCAN's energies, in the same gap, has (+2/0) at 1.39 eV.", "At a charge of +2, one O atom nearby moves 1.1 Å towards the site, and then has 2 P at 1.66 Å, while one other O atom moves 1.0 Å. At a charge of 0, one Ag atom nearby moves 1.2 Å towards the site, and then has 2 O at 2.31 to 2.46 Å, 1 P at 2.38 Å and 1 Zn at 2.53 Å.", "Where this defect's charge is +2 or +1, an atom has left its site, or a carrier lies some way off, so the defect has no clear centre. The size correction's point charge is then put at whichever of several places, among the defect's parts, makes the correction largest. One point charge describes so extended a defect only roughly, so those energies and their levels are less sure.", "No run was made at a negative charge, since the search stops where PBEsol shows no level of the defect's own for more electrons, so such a state isn't ruled out.", "HSE06 often makes so wide a gap too narrow, by a few tenths of an eV or, in the widest, by over 2 eV, so levels may lie further from one edge or both than is given, and one just inside the true gap may be missed.", "At +2 the search also started with the cation that has lost its O bonded to another anion nearby. The sites were compared without such starts, which only the reported one had. A lower form that none of the starts leads to isn't ruled out.", "The remaining notes are on the crystal's structure and ground state.", "An estimate puts this formula's other structure higher. It rests on a stored DFT result in our DFT code's r²SCAN+rVV10, shifted by a fit to the scale of our DFT code's r²SCAN. Only the shift depends on a structure that a learned potential relaxed."]}, "run_times": {"this_property": ["Our DFT code, r²SCAN single point (28 atoms, 36 k-points): 16 s on 4 vCPUs (Intel Xeon Platinum 8488C).", "Our DFT code, HSE06 single point with band energies (28 atoms, 45 k-points, bands at 3 k-points): 7.2 min on 16 vCPUs (Intel Xeon).", "Our DFT code, r²SCAN single point with band energies (28 atoms, 72 k-points, bands at 4 k-points): 6 s on 16 vCPUs (AMD EPYC).", "Our DFT code, r²SCAN DFPT Γ-point phonons, permittivity and Born charges with their ground state (28 atoms, 54 k-points, further k-points of its own for the field's response): 3.5 min on 16 vCPUs (AMD EPYC).", "pydefect, finite-size charge corrections, 18 runs: 2 to 8 s each on 4 vCPUs, summing to 62 s.", "Its runs, timed or not, include those on the perfect crystal, and the semilocal search for the defect's structures."]}}